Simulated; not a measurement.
{"formula": "SrAl2Ge2", "space_group": "P-3m1", "property": "surface energy and work function", "of": {"face": "(1 0 -1 0)", "terminations": ["AlGe, with AlGe at 1.22 Å beneath it as cut", "Sr, with AlGe at 1.22 Å beneath it as cut"]}, "method": {"name": "r²SCAN on a slab", "program": "dft", "known_error": "In our r²SCAN tests, work functions were 0.2 eV too low on average and up to 0.7 (37 faces of 16 crystals), and five elements' mean surface energies within 21% of measurement; compounds' are untested."}, "notes": ["The surface stress is rough: in our test on one face of a metal, it went from 0.8 to 1.9 N/m with the mesh and the thickness.", "The slab's two sides differ, so its energy and stress are their means, and any pair of numbers is in the order of the terminations.", "The slab is bare and stoichiometric. A learned potential (PET-OMat) chose its cut and starting positions, from which r²SCAN relaxed it, with its middle held. A reconstruction may have been missed, and no other thickness was tried."], "caution": "Some of these results are doubtful; see the notes after them.", "values": {"mean_surface_energy_J_per_m2": 1.06, "work_function_eV": [5.16, 2.33], "mean_tensile_surface_stress_averaged_over_directions_N_per_m": 0.6, "outer_atoms_move_out_from_slab_middle_A": [{"Al": -0.33, "Ge": 0.16}, {"Sr": -0.11}]}, "structure": {"cell": {"a": 4.226, "c": 7.472}, "sites": [["Sr", "1a", 0, 0, 0], ["Al", "2d", "1/3", "2/3", 0.3762], ["Ge", "2d", "1/3", "2/3", 0.7265]], "relaxed_in": "r²SCAN", "starting_structure": "a calculated one from the Materials Project", "slab": {"atoms": 20, "thickness_A": 14.6, "surface_cell": {"a": 4.23, "b": 7.47, "gamma": 90.0}}}, "ground_state": {"method": "r²SCAN", "program": "dft", "energy_above_hull_meV_per_atom": 0, "magnetic_order": "none"}, "notes_on_the_results": {"notes": ["Those differ slightly, which adds to the error of any difference between the runs, and can by itself fail a check.", "The cut breaks 9.5 Sr–Ge (3.18 Å) and 6.3 Al–Ge (2.56 Å) bonds per nm², besides 3.2 Al–Al (3.06 Å) contacts, for the two new faces together.", "Another cut of this face gives 0.88 J/m².", "The remaining notes are on the crystal's structure and ground state.", "Learned potentials relaxed some other structures of this formula and put them higher, and DFT didn't calculate them, so one may still be lower.", "The ground state's bands, in r²SCAN, touch or overlap only slightly, and that functional can close a real gap."]}, "run_times": {"this_property": ["The learned potential PET-OMat, first guess at the structure, which DFT may not use (5 atoms): 14 s on 4 vCPUs (AMD EPYC).", "The learned potential PET-OMat, screening and relaxations of candidate slabs, 3 runs (at most 112 atoms): from 23 s (1 face) to 3.6 min (12 faces) on 16 vCPUs (AMD EPYC), summing to 4.6 min.", "r²SCAN relaxation in a fixed cell, 5 runs (cell with vacuum): from 7 s (10 atoms, 81 k-points, 4 steps) to 39 s (40 atoms, 25 k-points, 5 steps) on 16 vCPUs (AMD EPYC), summing to 2.2 min.", "r²SCAN single point, 5 runs: from 15 s (10 atoms, 936 k-points) to 52 s (40 atoms, 56 k-points, cell with vacuum) on 16 vCPUs (AMD EPYC), summing to 2.9 min.", "r²SCAN single point, 4 runs: from 14 s (10 atoms, 169 k-points, cell with vacuum) to 62 s (5 atoms, 1,872 k-points) on 4 vCPUs (AMD EPYC), summing to 2.5 min.", "r²SCAN single point with band energies (10 atoms, 169 k-points, bands at 16 k-points, cell with vacuum): 18 s on 4 vCPUs (AMD EPYC).", "r²SCAN single point with band energies (40 atoms, 56 k-points, bands at 16 k-points, cell with vacuum): 71 s on 16 vCPUs (AMD EPYC).", "r²SCAN single point (20 atoms, 104 k-points, cell with vacuum): 38 s on 16 vCPUs (AMD EPYC).", "Together these used 3.3 vCPU-hours.", "These runs were for 5 cuts of its faces together."]}}